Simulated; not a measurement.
{"formula": "Ti3Ni4Bi4", "space_group": "I-42m", "property": "large polarons", "method": {"name": "r²SCAN, by Fröhlich's model and Feynman's solution of it, from the band masses, the Born charges and the vibrations at Γ", "program": "dft", "known_error": "In our tests on six simple semiconductors and halides, the electrons' coupling lay within 20% of the value that follows from measurements in five (listed by Devreese, arXiv:cond-mat/0004497) and was half of it in CuCl (whose measured phonon we took from memory), and holes, edges of d or f bands and compounds of Pb, Bi or Po weren't tested."}, "notes": ["Spin–orbit coupling is left out. Where an edge is made of the levels of Bi, other than s levels, it can change that carrier's mass severalfold, and the other values change with the mass.", "Masses are in electron masses, at the polar phonons' energy from each band edge, and α is the Fröhlich coupling. The model leaves out short-range forces, which can trap a carrier whatever its α.", "Here k is in the reciprocal vectors of the cell that is given.", "The remaining notes are on the crystal's structure and ground state.", "Without spin–orbit coupling, the gap in r²SCAN of a compound of Pb, Bi or Po can be far wider than the real one, as it is in PbTe and Bi₂Te₃."], "caution": "Some of these results are doubtful; see the notes after them.", "structure": {"cell": {"a": 6.024, "c": 11.875}, "sites": [["Ti", "2a", 0, 0, 0], ["Ti", "4d", 0, 0.5, 0.25], ["Ni", "8i", 0.2308, 0.2308, 0.1303], ["Bi", "4c", 0, 0.5, 0], ["Bi", "4e", 0, 0, 0.2702]], "relaxed_in": "r²SCAN", "starting_structure": "a calculated one from the Open Quantum Materials Database"}, "values": {"electron_frohlich_coupling": 0.203, "electron_polaron_binding_meV": 6.3, "electron_polaron_mass_m_e": 1.2, "hole_frohlich_coupling": 0.183, "hole_polaron_binding_meV": 5.7, "hole_polaron_mass_m_e": 0.9, "mean_longitudinal_polar_phonon_meV": 31}, "ground_state": {"method": "r²SCAN", "program": "dft", "energy_above_hull_meV_per_atom": 0, "magnetic_order": "none"}, "notes_on_the_results": {"notes": ["ε∞ is 23.23 and ε₀ is 28.9, and 1/ε∞ − 1/ε₀, as a mean over directions, is 0.00848. The longitudinal polar modes that screen most lie between 28 and 34 meV.", "Electrons, at a point near k = (0.07, 0, 1): the conductivity mass is 1.1, and α uses ⟨√m⟩² = 1.3, over 2 bands. Summed over the polar modes, α is 0.20, and with a mean phonon of 31 meV the length √(ħ/2mω) is 9.7 Å. The polaron is bound by 6.3 meV, and its mass is 1.2. With the band's anisotropy, the coupling is taken to add to the polaron's mass as α = 0.25 would in a round band. By direction and band, the masses run from about 0.56 to 3.4 or more, so one mass stands for them only roughly.", "Holes, at the zone-boundary point k = (0.5, 0.5, 0): the conductivity mass is 0.86, and α uses ⟨√m⟩² = 1.0. Summed over the polar modes, α is 0.18, and with a mean phonon of 31 meV the length √(ħ/2mω) is 10.8 Å. The polaron is bound by 5.7 meV, and its mass is 0.90. With the band's anisotropy, the coupling is taken to add to the polaron's mass as α = 0.24 would in a round band. By direction and band, the masses run from about 0.52 to 5.5 or more, so one mass stands for them only roughly. Another valley at Γ, 0.12 eV further from the gap, is left out.", "With so narrow a calculated gap, ε∞ and a light band's mass can be far off, and the polarons' values with them."]}, "run_times": {"this_property": ["r²SCAN DFPT Γ-point phonons, permittivity and Born charges with their ground state (11 atoms, 5×5×5 k-mesh, further k-points of its own for the field's response): 96 s on 16 vCPUs (Intel Xeon).", "r²SCAN single point with band energies (11 atoms, 5×5×5 k-mesh, bands at 98 k-points): 27 s on 16 vCPUs (Intel Xeon).", "r²SCAN single point with band energies, 5 runs (11 atoms, 5×5×5 k-mesh): from 18 s (bands at 1 k-point) to 43 s (bands at 42 k-points) on 4 vCPUs (Intel Xeon), summing to 2.0 min.", "Together these used 41 vCPU-minutes."]}}